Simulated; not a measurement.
{"formula": "C12H8CuIN4", "space_group": "P-1", "property": "effective masses", "method": {"name": "r²SCAN+rVV10 without spin–orbit coupling or phonons, as the bare bands' conductivity masses, averaged over each edge's carriers at 300 K", "program": "The DFT code and BoltzTraP2 26.3.1"}, "notes": ["A carrier's mass is the harmonic mean over directions.", "The distance to the next band is the least at one k-point, among the states within 0.1 eV of the edge.", "A density-of-states mass gives the effective density of states at 300 K, and can lie under the conductivity mass where a band isn't parabolic.", "Spin–orbit coupling on its heavy atoms can change the masses markedly.", "Values are capped at 50 mₑ. A heavier mass is only rough, and the interpolation's noise can make it far too light.", "Coordinates of k are in the reciprocal axes of the conventional cell.", "The remaining notes are on the crystal's structure and ground state.", "r²SCAN binds monovalent Cu in halides too weakly against divalent Cu and the metal, by 0.3 to 0.5 eV for each Cu atom in our tests against measurement. So it makes the real CuCl, CuBr and CuI unstable, and halides with less Cu too stable.", "r²SCAN+rVV10 puts Cu's and Ag's filled d levels too high, so such a compound's gap is typically 0.6 to 1.1 eV too narrow, and can close."], "caution": "Some of these results are doubtful; see the notes after them.", "structure": {"cell": {"a": 8.064, "b": 8.879, "c": 9.26, "alpha": 91.53, "beta": 94.27, "gamma": 111.22}, "sites": [["Cu", "2i", 0.0786, 0.0568, 0.3875], ["C", "2i", 0.053, 0.7343, 0.9542], ["C", "2i", 0.0855, 0.1459, 0.8821], ["C", "2i", 0.0979, 0.2418, 1.0059], ["C", "2i", 0.1833, 0.4096, 0.3702], ["C", "2i", 0.2129, 0.901, 0.1674], ["C", "2i", 0.2122, 0.8095, 0.0423], ["C", "2i", 0.2868, 0.5657, 0.3393], ["C", "2i", 0.2927, 0.499, 0.7099], ["C", "2i", 0.3735, 0.7939, 0.0062], ["C", "2i", 0.4145, 0.3195, 0.3471], ["C", "2i", 0.4623, 0.5997, 0.31], ["C", "2i", 0.473, 0.5266, 0.6858], ["N", "2i", 0.0662, 0.923, 0.2051], ["N", "2i", 0.1448, 0.4744, 0.7274], ["N", "2i", 0.2445, 0.2873, 0.3731], ["N", "2i", 0.4944, 0.2184, 0.0221], ["H", "2i", 0.0459, 0.3791, 0.3942], ["H", "2i", 0.0512, 0.6602, 0.8589], ["H", "2i", 0.2006, 0.1224, 0.8496], ["H", "2i", 0.2258, 0.2954, 0.0687], ["H", "2i", 0.2294, 0.6585, 0.3415], ["H", "2i", 0.3343, 0.9563, 0.239], ["H", "2i", 0.4638, 0.221, 0.3543], ["H", "2i", 0.4512, 0.2791, 0.7117], ["I", "2i", 0.2424, 0.9388, 0.5875]], "relaxed_in": "r²SCAN+rVV10", "starting_structure": "a measured one from the Crystallography Open Database"}, "values": {"electron_mass_mₑ": 8.4, "electron_masses_by_direction_mₑ": {"at 13° from [1−10]": 5.1, "at 20° from [111]": 8.0, "at 8° from [11−1]": 27}, "electron_density_of_states_mass_mₑ": 6.7, "effective_density_of_conduction_states_at_300_K_per_cm3": 4.4e+20, "conduction_bottom_at": "zone-boundary point k = (0.5, 0, 0)", "distance_to_the_next_conduction_band_eV": 0.01, "hole_mass_mₑ": 4.5, "hole_masses_by_direction_mₑ": {"along a": 1.5, "at 3° from the normal to the ac plane": "over 50", "normal to the ab plane": "over 50"}, "hole_density_of_states_mass_mₑ": 7.9, "effective_density_of_valence_states_at_300_K_per_cm3": 5.6e+20, "valence_top_at": "zone-boundary point k = (0, 0.5, 0)", "distance_to_the_next_valence_band_eV": 0.0}, "ground_state": {"method": "r²SCAN+rVV10", "program": "dft", "energy_above_hull_meV_per_atom": 280, "magnetic_order": "none"}, "notes_on_the_results": {"notes": ["Holes, whose edge lies at the zone-boundary point k = (0, 0.5, 0): 1.52 mₑ along a, 110 at 3° from the normal to the ac plane and 400 normal to the ab plane, with a harmonic mean of 4.49. Their density-of-states mass, with all bands and valleys, is 7.93 mₑ. At the edge's own wavevector, the next band lies 0.12 eV lower. Among the states within 0.1 eV of the edge, that vertical distance falls to zero.", "The gap of these bands, 1.28 eV, is well under HSE06's with spin–orbit coupling, 2.29, so their edges may be other states than the real ones, or have other shapes.", "The remaining notes are on the crystal's structure and ground state.", "Its volume ends 7% smaller than in the measured structure from which it began. The calculation leaves out thermal and zero-point expansion."], "on_the_method": {"known_error": "We have no test on crystals of molecules or on bands as narrow as its electrons' and holes', whose masses depend strongly on the functional, and whose real carriers often hop as small polarons."}}, "run_times": {"this_property": ["r²SCAN+rVV10 single point with band energies, 5 runs (52 atoms, 18 k-points): from 8 s (bands at 2 k-points) to 83 s (bands at 320 k-points) on 16 vCPUs (Intel Xeon), summing to 3.9 min.", "BoltzTraP2, band interpolation and Boltzmann transport (52 atoms, 8 bands, 316 irreducible k-points): 3 s on 4 vCPUs (Intel Xeon).", "Together these used 62 vCPU-minutes."]}}